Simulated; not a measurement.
{"formula": "CuP2O6", "space_group": "C2/c", "property": "relaxed structure and formation energy", "method": {"name": "r²SCAN", "program": "dft", "known_error": "On oxides and halides in our tests, it missed measured formation enthalpies by 0.07 eV per atom and volumes by 1% on average. Its competing phases and elements may have used any of our builds. Put on one zero, their energies agreed within 0.13 meV per atom in nine of ten, but about one magnetic run in fifty ended in another state."}, "notes": ["A learned potential took the relaxation's first steps, and DFT finished it. No distortion of lower symmetry was looked for, except any that an order of spins or orbitals brings, so the crystal may be unstable against one.", "The hull is built from a list of measured and predicted phases of these elements, in the same method. Most of those were relaxed by a learned potential and then loosely by DFT, which in a few left the potential's cell as it was.", "In our tests the cohesive energies of 22 transition metals missed by 0.4 eV per atom on average, and a compound carries its elements' errors in proportion.", "A label such as Cu1 counts that element's sites, in the structure's order.", "The formation energy is relative to fcc Cu, black P (measured enthalpies usually start from red P or else from white P, which lies higher) and O₂ molecules.", "r²SCAN can choose the wrong magnetic order, or give one to a crystal that really has none."], "caution": "Some of these results are doubtful; see the notes after them.", "values": {"formation_energy_eV_per_atom": -1.973, "energy_above_hull_meV_per_atom": 0, "cohesive_energy_eV_per_atom": 5.05, "band_gap_eV": 1.7, "gap_is_direct": true, "least_direct_gap_eV": 1.7, "density_g_per_cm3": 3.42, "volume_Å3_per_atom": 11.95, "magnetic_order": "antiferromagnetic", "kind_of_order_is_decided_in_this_method": false, "net_moment_μB_per_formula_unit": 0.0, "dimensions_of_bonding": 3, "is_polar": false, "nearest_neighbours_Å": {"P–O": 1.47, "Cu–O": 1.92}, "neighbours": {"Cu1": "6 O (2 at 1.93, 2 at 1.96 and 2 at 2.44 Å) [CuO₆ octahedron, uneven bonds, angles 85 to 95°]", "Cu2": "6 O (2 at 1.92, 2 at 1.97 and 2 at 2.55 Å)", "P1 and P2": "4 O at 1.47 to 1.60 Å", "O1 and O5": "1 P at 1.50 Å and 2 Cu (1 at 1.96 to 1.97 and 1 at 2.44 to 2.55 Å)", "O2 and O6": "1 P at 1.47 to 1.48 Å and 1 Cu at 1.92 to 1.93 Å (P–O–Cu 149 to 155°)", "O3 and O4": "2 P at 1.59 to 1.60 Å (136 to 139° apart)"}, "shortest_distances_of_other_pairs_Å": {"Cu–Cu": 3.33}, "lowest_mixture_of_other_formulas": [{"formula": "CuP4O11", "space_group": "P-1", "share_of_atoms": 0.593, "formation_energy_eV_per_atom": -2.038, "structure_is_from": "the Materials Project"}, {"formula": "Cu2P2O7", "space_group": "C2/c", "share_of_atoms": 0.407, "formation_energy_eV_per_atom": -1.811, "structure_is_from": "the Materials Project"}], "energy_above_that_mixture_meV_per_atom": -27}, "measured": ["Measured at an unlisted temperature: a = 12.562 Å, b = 8.088 Å, c = 9.574 Å and β = 118.58° (Seminaire de Chimie de l'Etat Solide 1971-72, page 157, 1972; COD 1007060). The relaxed volume is 0.8% larger. In the measured cell, the relaxed fractional coordinates put every atom within 0.06 Å of its measured place.", "Measured: volume 11.86 Å³/atom (diffraction)."], "structure": {"cell": {"a": 12.777, "b": 8.054, "c": 9.526, "beta": 118.61}, "sites": [["Cu", "4c", 0.25, 0.25, 0], ["Cu", "4e", 0, 0.5544, 0.25], ["P", "8f", 0.0113, 0.2432, 0.4769], ["P", "8f", 0.1865, 0.0052, 0.1959], ["O", "8f", 0.0364, 0.2674, 0.9078], ["O", "8f", 0.0451, 0.3882, 0.4127], ["O", "8f", 0.0823, 0.1329, 0.1685], ["O", "8f", 0.125, 0.1245, 0.5528], ["O", "8f", 0.2196, 0.4078, 0.8284], ["O", "8f", 0.2263, 0.0705, 0.8542]], "relaxed_in": "r²SCAN", "before_relaxation": {"source": "a measured one from the Crystallography Open Database", "space_group": "C2/c", "cell": {"a": 12.562, "b": 8.088, "c": 9.574, "beta": 118.58}, "sites": [["Cu", "4c", 0.25, 0.25, 0], ["Cu", "4e", 0, 0.5541, 0.25], ["P", "8f", 0.0109, 0.2418, 0.4765], ["P", "8f", 0.1883, 0.002, 0.1951], ["O", "8f", 0.0384, 0.2676, 0.9092], ["O", "8f", 0.0412, 0.387, 0.4093], ["O", "8f", 0.0806, 0.127, 0.1653], ["O", "8f", 0.1278, 0.1289, 0.5539], ["O", "8f", 0.217, 0.4097, 0.8284], ["O", "8f", 0.2294, 0.0732, 0.8527]]}}, "notes_on_the_results": {"notes": ["Its formula gives only the ratio of its atoms. Judged by their distances, some form P4O12 groups.", "Through its 6 O, each Cu shares edges with 2 Cu, and corners with 6 P. Through its 4 O, each P shares corners with 3 Cu and 2 P (P–O–P 136 to 139°).", "Another structure of this formula, one from the Materials Project in space group C2/c too but with its atoms arranged differently, lies 14 meV per atom above the crystal.", "The relaxed crystal is itself among the listed phases, one from the Materials Project, and the Materials Project or the COD lists a sample in its space group.", "The magnetic order is undecided, since the lowest states are too close to rank with confidence.", "The gap depends on the order: in r²SCAN and on the same k-points, another state, with a net moment of 0.5 μB per formula unit, has a gap that is 0.06 eV narrower.", "The band gap is direct, at the zone-boundary point k = (0.5, 0.5, −0.5). Here k is in the reciprocal axes of the conventional cell.", "Without a U, the gap in r²SCAN of a compound with moments on an open d shell can be several times too narrow."]}, "run_times": {"relaxation_and_ground_state": ["The learned potential PET-MAD, first guess at the structure, which DFT may not use (36 atoms): 25 s on 4 vCPUs (AMD EPYC).", "r²SCAN single point, 13 runs (spin-polarised): from 7 s (36 atoms, 24 k-points, light settings) to 66 s (36 atoms, 100 k-points) on 16 vCPUs (AMD EPYC), summing to 4.5 min.", "r²SCAN single point (36 atoms, 24 k-points, light settings): 13 s on 4 vCPUs (AMD EPYC).", "r²SCAN relaxation (36 atoms, 24 k-points, spin-polarised, 7 steps): 20 s on 16 vCPUs (AMD EPYC).", "r²SCAN single point with band energies, 3 runs (36 atoms, 100 k-points, spin-polarised): from 61 s (bands at 30 k-points) to 2.8 min (bands at 125 k-points) on 16 vCPUs (AMD EPYC), summing to 6.3 min.", "Together these used 3.0 vCPU-hours."]}}